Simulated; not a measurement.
{"formula": "EuVO4", "space_group": "I4_1/amd", "property": "each d shell's own U and V, and the gap and moments with them", "method": {"name": "linear response for U and V, starting from the crystal as relaxed in r²SCAN", "program": "dft", "settings": {"element": "V"}, "run_in": "PBEsol+U+V", "in_general": "U, the repulsion within a d shell, and V, that with the ligands' p shells, come from their occupations' response to shifted levels, self-consistently in PBEsol, on the ground state's structure and magnetic order. A U belongs to its functional and orbitals, here the 2+ ions'. Gaps missed measured ones by 0.7 eV on average. A 3d oxide's valence top can be falsely O p, as in LiCoO₂. The DFT code calculates the states, their responses and each U and V. Our own scripts take means, gaps and orbitals' shares from its outputs, and the middle of any V that it gives only as a range."}, "caution": "Some of these results are doubtful; see the notes after them.", "structure": {"origin_choice": 2, "cell": {"a": 7.247, "c": 6.36}, "sites": [["Eu", "4a", 0, 0.75, 0.125], ["V", "4b", 0, 0.25, 0.375], ["O", "16h", 0, 0.0685, 0.2036]], "relaxed_in": "r²SCAN", "starting_structure": "a calculated one from the Materials Project"}, "values": {"mean_U_by_linear_response_in_eV": null, "mean_V_to_the_ligands_by_linear_response_in_eV": null, "band_gap_by_PBEsol+U+V_in_eV": null, "largest_moment_of_an_atom_by_PBEsol+U+V_in_μB": null, "d_share_of_the_valence-band_top_by_PBEsol+U+V_in_%": null}, "notes_on_the_results": {"notes": ["Linear response in the DFT code, in PBEsol, gives this crystal no U. With a first guess of U, 6 eV on V, the lowest state that was found in this cell has moments, and a gap of under 0.3 eV or none. The f electrons of Eu have no U, which may be why. In our tests the response of a magnetic metal seldom gave a sound U."], "on_the_method": {"caveats": ["The f electrons of Eu have no U, which may be why. In our tests the response of a magnetic metal seldom gave a sound U."]}}, "run_times": {"this_calculation": ["PBEsol+U+V ground-state search (12 atoms, 2×2×2 k-mesh, spin-polarised): 9 s on 16 vCPUs (Intel Xeon)."]}}